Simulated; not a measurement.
{"film": "Ni2Al3", "face": "Ni₂Al₃(10-11)", "precursor": "Ni(PF3)4", "co_reactants": ["AlH(CH3)2"], "about": "A calculated cycle of thermal atomic layer deposition (ALD), in growth on one face of the film itself, so it says nothing of nucleation on another material. Its values are calculated, and use a measurement only where they say so. The precursor and the process may never have been tried, and volatility wasn't calculated. * marks an adsorbed species, (g) a gas and (s) a solid. Formulas show which atoms are joined, and no multiple bonds.", "caveat": "In rev-vdW-DF2's tests of this slab with Cl, CO and an adatom, a finer k-mesh than the energies' moved an energy of adsorption by up to 0.01 eV (0.9%), a wider cell (where the site was the same) by 0.01 eV (0.9%), and more held layers by 0.04 eV (2.9%), where the percentages are of those energies' mean size.", "series": ["Thermal ALD on Ni₂Al₃(10-11) with AlH(CH3)2, in which the metal's precursor changes", "Thermal ALD on Ni₂Al₃(10-11) from Ni(PF3)4, in which the co-reactant changes", "Thermal ALD from Ni(PF3)4 and AlH(CH3)2, in which the film or its face changes"], "conditions": "Ni(PF3)4 at 10 Pa for 2 s, then AlH(CH3)2 at 100 Pa for 10 s, each followed by 5 s in vacuum. Single AlH(CH3)2 units are in equilibrium with larger molecules, which are taken to land as such units with no barrier.", "method": {"slab": "The slab was cut from the crystal at rev-vdW-DF2's lattice (a = 4.023, c = 4.895 Å), and is 8.5 Å thick, with its lowest 56% of atoms held and Al outermost. In rev-vdW-DF2 it had the lowest surface energy of 27 endings of 9 low-index faces that aren't polar, each in its smallest cell, at chemical potentials midway between those of the film's equilibria with its two neighbouring solids.", "dft": "Plane-wave PAW DFT in our DFT code. Each adsorbed fragment and each step was calculated alone on a slab about 11 to 14 Å wide. Learned potentials proposed poses and paths, and rev-vdW-DF2 gave the structures and the adsorbates' harmonic vibrations. r²SCAN+rVV10, optB88-vdW and RPBE are single points on those. optB88-vdW is close kin to rev-vdW-DF2, so their agreement shows little. RPBE has no dispersion, and can leave a molecule unbound on those structures, which acts as a false barrier to its landing, so its kinetics means little for bulky precursors.", "network": "The steps were listed by rule: the loss of each ligand, the scissions of small fragments, chosen transfers of H and of ligands, and the ways to volatile products. A step outside that list may be faster. A metal complex or silane that any of our cycles doses is taken only in the pose in which it lands, even where a step makes it on the face. Some have a form that is lower by 0.2 to about 2 eV, so such a step can be far too slow. No step here joins C* to C2*, which can matter. The co-reactant by itself runs on all this cycle's steps, which depend on the precursor's ligands, so its own deposit, and whether growth counts as self-limited, can differ greatly between cycles on one face.", "rates": "Harmonic transition-state theory, on the adsorbates' own modes less a saddle's lowest, with those under 50 cm⁻¹ raised to that, and ideal gases with their full entropy. There's no tunnelling, and equivalent paths count once. Diffusion and a molecule's landing in its adsorbed state are assumed to have no barrier. An atom joins or leaves a solid, with no barrier, as a bare adatom. On a flat face a lone one usually lies well above the solid, so the last ligand may leave more easily at a real step or island. A metal atom can also do so with one of the face's O, as at a kink, and in a further run with one halogen. Either can give etching, which may or may not be real. Where DFT's layers of a compound film's own elements, or of Al or Zn, gather into islands, atoms also pass straight between those and the solids, which can speed etching as well as growth, though a step's values are a lone adatom's. Other atoms first have to leave theirs.", "simulation": "Our own mean-field rate equations, with 15 sites a nm² and nothing fitted to measurements, ran from the clean face for up to 100 cycles. Residues can go on building up for thousands, so even a growth that isn't marked as still changing may later fall, or stop. By-products never return, one with a metal, Si or B but no C or H leaves no faster than its vapour pressure in that functional allows (where it isn't also a reactant, and the calculated solids and 100 Pa of O2 can make it up; RPBE's is often many powers of ten above the others', and can give false etching), and the face keeps its structure. In a cycle, residues stay on top and block the face, and a solid that their chemical potentials favour is only noted. The precursor was also run by itself, on the steps that all its cycles on this face share, and once more with its metal's carbides, nitrides, oxides and phosphides free to grow and one atomic layer of the film within reach. Any carbon of its own can also become graphite, with no barrier, in a third such run, and in no other. In those three its own O, and its N except on a nitride, are crowded as its other fragments are. No other solid has a surface of its own, so the model can miss the growth of an oxide that ends a real window. The cycles ended sooner only where they repeated exactly, or were very slow to integrate. Any others are marked as still changing if their deposit varied by over 5% plus 0.005 atoms a nm² in the last 30, unless they swing. A swing's mean can depend on the time steps. The metal and each calculated compound of the film's two elements can grow, with no barrier to nucleation or to mixing, though a bare metal atom reaches a compound only through its pure solid, and one atomic layer of the earlier film can react in each cycle, or in the whole of a reactant's run by itself. Many windows rest on that depth. Bare foreign adatoms that are under 1e-20 a site name no solid, unless the face also holds islands of them, or bare carbon chains.", "crowding": "A fragment's binding weakens as in DFT's layers of it, or of one with the same two or more atoms other than H, and steeply beyond the densest, which a small cell can make too sharp for a large ligand. Any other, and NH3, is raised by the layer's spreading pressure times its van der Waals footprint, and if it's volatile by at most its binding. Any attraction in DFT's layers is left out, unless single atoms gather into islands. A gas with a calculated vapour pressure counts as volatile above 1e-4 Pa, a sharp switch that can itself start or stop the growth. Only this cycle's own layers lend their curves, so another cycle on this face may crowd the same fragment differently. A molecule that may lie on top of the layer takes almost no room, so one that evaporates slowly can pile up past a layer. A metal complex's saddle is raised as its reactants are, and any other by the mean of its two sides. There are no hydrogen bonds between unlike species, so NH3 and H2O are hindered too much. In 5678 of our rev-vdW-DF2 calculations of a fragment or a saddle in a layer of another, made after this rule was chosen, the mean rise was 0.52 eV, and 0.80 eV by this rule, whose mean error was 0.50 eV (77% of the rises' mean size). 40% of those layers were of O, CO, Cl or F, and 75% on pure metals. A full layer can jam, since a step's products need their whole size in it, which can give a false lack of growth. Growth can be very sensitive to those sizes: making one residue 7% smaller cut one cycle's a hundredfold, and giving fragments that differ only in H their own sizes, in place of one, moved some onsets by over 200 K, in several functionals alike. The model also assumes that H crowds only H, that bare metal atoms crowd only each other, that a co-reactant's own O, N, halogen, Si, B, Al or Zn species crowd only each other (but for O beside a halide or oxide precursor), and that all the rest crowd each other. In DFT's layers those groups do crowd each other. The assumption stands in for a real layer's defects and for reactions on top of it, so the groups' amounts can add up to more than a real face holds. One further run has a single group."}, "checks_against_measurements": ["This model missed our pass mark against published processes (70% of each outcome right, and temperatures within 50 K, better than guessing their median and 75% in order). So did an earlier version, whose cases guided its changes. It ran at its own doses, on flat faces, and is fitted to no case, but wasn't built blind to any. Growth counted, self-limited or not, at any temperature that the paper tried, unless one foreign solid stayed favoured. The figures are rev-vdW-DF2's. Its new cases are too few for a pass. Of 6 processes that grew the metal, it grew it in 3, but all of those are just old cases with one more dose. In 6 that grew an oxide or a nitride, it grew no metal, but nothing else either. For 7 precursors, its temperatures of decomposition were a mean 219 K from the published ones (42% of the absolute temperature; +162 K with its sign), or 120 K (23%; +40 K) if their carbon can become graphite, against 85 K for guessing their median. Many of the published ones are only upper bounds, and one is disputed. On the old cases, which are no test of the changes, it grew the metal in 19 of the 24 that did (RPBE in 4, and rev-vdW-DF2 in 2 if every adsorbate crowds every other), and wrongly in 3 of the 11 that didn't. It was off by 78 K (16%; +58 K) in 18 lowest reported temperatures of growth, against 47 K for guessing, and by 267 K (50%; +255 K) in 8 of decomposition, or 126 K (24%; +37 K) with graphite, against 86 K. Temperatures outside 50 to 650 °C count as those ends, and without graphite 9 of the 15 precursors didn't decompose below 650 °C. Most of the processes that grew the metal burn the ligands of Ru, Rh or Ir, and none confirms the model's growth from a chloride, or of a silicide or an aluminide.", "The model also missed our pass mark on published processes for Co, Cu, Ni, Pt, W and four nitrides, with no silicide or aluminide among them. They were listed beforehand, but the model was then changed after runs on closely related cycles, and a few weren't calculated. In rev-vdW-DF2 it grew the metal in 13 of 15 that did (7 if every adsorbate crowds every other, and 4 in RPBE), though two of those were only a Cu precursor's own decomposition. The count stayed at 13 until more of nitrogen's steps were added, which made it 14, but that came after these results had been seen, so the gain is no test. It grew the metal in just 2 of 12 more that had been set aside as poorer tests. It grew a conducting nitride in 2 of 10 that did, and only from 450 °C. Of 28 that gave an oxide, another nitride or nothing, it wrongly grew the conductor in 11 (4 with that crowding), and nothing in 14. With O₂ or O₃ as the only co-reactant, all 12 processes of Co, Cu, Ni and W really gave oxides, but it gave the metal in 7. It was off by a mean 122 K (23% of the absolute temperature; +89 K with its sign) in 11 lowest reported temperatures of growth, most of all on the nitrides, against 79 K for guessing their median. In 11 temperatures of decomposition, many only bounds and none on Cu or Ni, it was off by 264 K (51%; +264 K), or 135 K (26%; +84 K) with graphite, against 66 K. Those figures count as 650 °C the 2 that didn't grow below that, and the 7 that didn't decompose (1 with graphite).", "Against the tabulated enthalpies of 26 whole reactions of 12 precursors (halides, carbonyls and RuO₄), for each molecule of precursor, the mean absolute error was 1.57 eV (47% of the mean size) in rev-vdW-DF2, 1.59 (47%) in r²SCAN+rVV10, 1.94 (57%) in optB88-vdW and 1.76 (52%) in RPBE. Every one was too far uphill in every method, so the methods' spread doesn't show this error. VASP repeated three of them in all but RPBE, and was a further 0.05 to 0.36 eV uphill (2% to 13% of the error). In rev-vdW-DF2, 93 differences between them of over 0.3 eV (5.1 on average) were 15% off, and 95% had the right sign. So rev-vdW-DF2 missed our pass mark (0.5 eV and 15%). For 3 that burn two precursors' ligands, the mean absolute error was 5.53 eV (8.9% of the mean size) in rev-vdW-DF2, 4.46 (7.1%) in r²SCAN+rVV10, 5.67 (9.1%) in optB88-vdW and 4.88 (7.8%) in RPBE. So rev-vdW-DF2 missed our pass mark (the same).", "Against 15 barriers of small molecules on Ru, Rh, Ir and NiAl, derived from measurements (three are those of functionals that match molecular beams, one of them RPBE), the mean absolute error was 0.41 eV (46% of the mean size) in rev-vdW-DF2, 0.50 (55%) in r²SCAN+rVV10, 0.35 (39%) in optB88-vdW and 0.16 (18%) in RPBE. On average rev-vdW-DF2 put the 7 from the gas 0.56 eV (77%) too low, the 5 splittings on the surface 0.29 eV (31%) too low and the 3 recombinations 0.28 eV (22%) too high. In rev-vdW-DF2, 29 differences between them of over 0.2 eV (0.87 on average) were 58% off, and 86% had the right sign. So rev-vdW-DF2 missed our pass mark (0.2 eV and 25%, with differences under 50% off and 85% right in sign). RPBE met it. Trends between faces are barely tested. No measured case had a halogen, a precursor or a large ligand, or was on Mo or a silicide.", "Against 9 binding energies of H, O and small molecules on Ru, Rh and Ir, derived from measurements, the mean absolute error was 0.33 eV (29% of the mean size) in rev-vdW-DF2, 0.49 (43%) in r²SCAN+rVV10, 0.33 (29%) in optB88-vdW and 0.29 (25%) in RPBE. In rev-vdW-DF2, all of them were too strong. RPBE's error is mostly that of NH₃ and two alkanes, which it binds too weakly or not at all. In rev-vdW-DF2, 7 differences between them of over 0.2 eV (0.61 on average) were 25% off, and 100% had the right sign. So rev-vdW-DF2 missed our pass mark (0.2 eV and 25%, with differences under 50% off and 85% right in sign). Trends between faces are barely tested. No measured case had a halogen, a precursor or a large ligand, or was on Mo or a compound."], "this_network": {"fragments": 52, "steps": {"with a saddle": 64, "with no saddle on their lowest proposed path": 3, "with an estimated top": 1, "dropped, since a fragment of theirs falls apart by itself": 1}, "layers": 13}, "how_steps_are_given": "Each functional's list is the reaction energy and the barrier (electronic, in eV), and log10 of the rate constant per second at 200, 300 and 400 °C. All are for the bare face, and count from reactants that lie apart, so crowding changes them. A rate is the constant times each reactant's coverage, and a landing's is for one site at its dose's pressure. The bonds and the prefactor are rev-vdW-DF2's, and the prefactor goes with the electronic barrier at 300 °C. The lists of fastest steps rank only scissions, chosen transfers and desorption, and not additions or most other reverse steps, which may be faster.", "cycle": {"simulation": "rev-vdW-DF2's at 400 °C", "outcome": "the cycles deposit an excess of the co-reactant's metal, with solid C favoured; the co-reactant by itself, from the clean face, goes on depositing its own metal", "route": "A closed route for one unit of film, which doesn't run at any useful rate. It's pieced together from the commonest steps in any of that simulation's cycles, with a preference for taking up a co-reactant and for ordinary by-products.", "net": {"reaction": "2 Ni(PF3)4(g) + 9/4 [AlH(CH3)2]2(g) → Ni2Al3(s) + 3/2 Al(CH3)3(g) + 8 PF3(g) + 9/2 CH4(g)", "electronic energy, and free energy at 200, 300 and 400 °C with each gas at 1 bar, in eV": {"rev-vdW-DF2": [-0.87, -7.72, -9.08, -10.4], "r²SCAN+rVV10": [0.53, -6.32, -7.67, -9.0], "optB88-vdW": [-0.43, -7.27, -8.63, -9.96], "RPBE": [-2.03, -8.87, -10.23, -11.56]}, "agreement": "The functionals agree on the sign at 300 °C, where they differ by up to 2.56 eV, or 29% of its mean size.", "by_other_methods": {"about": "Enthalpy at 298 K, partly from measurement. The gases and the solid's free atoms are in each method, in Gaussians, with rev-vdW-DF2's vibrations. The atoms condense by their elements' measured enthalpies of sublimation (CRC Handbook, 2000), and a compound forms from its elements in rev-vdW-DF2. It has no spin–orbit coupling, whose lowering of a heavy atom would put deposition further downhill. No rate or simulation uses it. Against the tabulated enthalpies of 12 reductions of gaseous halides and oxides by H₂, the mean absolute error was 0.46 eV (20% of the mean size) in ωB97M-V, 0.55 (23%) in ωB97M(2) and 0.35 (15%) in CCSD(T). So ωB97M-V missed our pass mark (0.5 eV and 15%). On the 26 reactions by which the slabs' methods were checked, the mean absolute error was 0.72 eV (21% of the mean size) in ωB97M-V, 0.85 (25%) in ωB97M(2) and 0.32 (9.4%) in CCSD(T). On the 3 that burn ligands, the mean absolute error was 1.68 eV (2.7% of the mean size) in ωB97M-V, 1.68 (2.7%) in ωB97M(2) and 0.32 (2.1%) in CCSD(T) (on the 1 that gave a value). No scored case had Rh or Ir. The double hybrid ωB97M(2) can break down on Ni and Co complexes: it gives 4.0 eV for Ni(CO)4 → Ni + 4 CO, over twice CCSD(T)'s 1.9. No scored case had Co.", "enthalpy_at_25_°C_eV": {"CCSD(T)": -0.6, "ωB97M-V": -2.13, "ωB97M(2)": 3.23}}}, "doses": [{"dose": "Ni(PF3)4", "sum": "2 Ni(PF3)4(g) + 3 Al* → Ni2Al3(s) + 8 PF3(g)", "steps": [{"step": "Ni(PF3)4(g) → Ni(PF3)4*", "times": "2", "rev-vdW-DF2": [-0.5, 0.0, 3.6, 3.6, 3.3], "r²SCAN+rVV10": [-0.57, 0.0, 3.6, 3.6, 3.5], "optB88-vdW": [-0.68, 0.0, 3.6, 3.6, 3.5], "RPBE": [0.2, 0.2, -3.0, -2.4, -2.0]}, {"step": "Ni(PF3)4* → Ni(PF3)3* + PF3*", "times": "2", "note": "Its top isn't a converged saddle, but is held where a learned potential's was.", "rev-vdW-DF2": [-2.36, 5.4, 6.7, 7.6], "r²SCAN+rVV10": [-2.32, 0.97, 3.2, 4.9, 6.1], "optB88-vdW": [-2.4, 0.68, 6.4, 7.5, 8.3], "RPBE": [-1.64, 1.47, -2.0, 0.6, 2.4], "log10_prefactor": 13.5}, {"step": "Ni(PF3)3* → Ni(PF3)2* + PF3*", "times": "2", "note": "Its lowest proposed path had no saddle. Any further barrier is the height of a pose on that path over the lowest one.", "rev-vdW-DF2": [-2.0, 0.03, 12.8, 12.9, 13.0], "r²SCAN+rVV10": [-2.06, 0.0, 13.0, 13.1, 13.1], "optB88-vdW": [-2.03, 0.05, 12.5, 12.7, 12.8], "RPBE": [-1.81, 0.2, 11.0, 11.4, 11.7], "log10_prefactor": 13.2}, {"step": "Ni(PF3)2* → Ni(PF3)* + PF3*", "times": "2", "rev-vdW-DF2": [-0.39, 1.09, 1.4, 3.4, 4.8], "r²SCAN+rVV10": [-0.04, 1.28, -0.7, 1.7, 3.4], "optB88-vdW": [-0.48, 1.08, 1.4, 3.4, 4.8], "RPBE": [-0.28, 1.17, 0.5, 2.6, 4.1], "bonds_at_the_saddle": "Ni–P 2.61 Å", "log10_prefactor": 12.9}, {"step": "Ni(PF3)* → Ni* + PF3*", "times": "2", "rev-vdW-DF2": [-0.16, 0.94, 3.2, 4.9, 6.1], "r²SCAN+rVV10": [0.12, 1.12, 1.4, 3.4, 4.8], "optB88-vdW": [-0.28, 0.9, 3.7, 5.3, 6.5], "RPBE": [0.01, 0.95, 3.1, 4.9, 6.1], "bonds_at_the_saddle": "Ni–P 2.98 Å", "log10_prefactor": 13.2}, {"step": "PF3* → PF3(g)", "times": "8", "rev-vdW-DF2": [1.82, 1.82, -2.6, 0.6, 2.9], "r²SCAN+rVV10": [1.93, 1.93, -3.8, -0.3, 2.0], "optB88-vdW": [1.91, 1.91, -3.5, -0.1, 2.2], "RPBE": [1.19, 1.19, 4.1, 6.1, 7.6], "log10_prefactor": 16.6}, {"step": "Ni* → Ni(s)", "times": "2", "reaction_energy_eV": {"rev-vdW-DF2": 0.06, "r²SCAN+rVV10": -0.2, "optB88-vdW": 0.13, "RPBE": 0.2}}, {"step": "2/3 Ni(s) + Al* → 1/3 Ni2Al3(s)", "times": "3", "reaction_energy_eV": {"rev-vdW-DF2": -0.96, "r²SCAN+rVV10": -1.05, "optB88-vdW": -0.91, "RPBE": -0.89}}]}, {"dose": "AlH(CH3)2", "sum": "9/4 [AlH(CH3)2]2(g) → 3/2 Al(CH3)3(g) + 3 Al* + 9/2 CH4(g)", "steps": [{"step": "[AlH(CH3)2]2(g) → 2 AlH(CH3)2*", "times": "9/4", "rev-vdW-DF2": [-2.11, 0.0, 4.8, 4.4, 2.9], "r²SCAN+rVV10": [-2.14, 0.0, 4.9, 4.8, 4.2], "optB88-vdW": [-2.23, 0.0, 4.8, 4.5, 3.1], "RPBE": [-1.3, 0.0, 4.7, 3.1, 1.5]}, {"step": "AlH(CH3)2* → Al(CH3)2* + H*", "times": "3/2", "rev-vdW-DF2": [0.05, 0.56, 6.3, 7.3, 8.0], "r²SCAN+rVV10": [-0.09, 0.51, 6.9, 7.8, 8.4], "optB88-vdW": [0.12, 0.64, 5.6, 6.7, 7.5], "RPBE": [0.13, 0.67, 5.1, 6.4, 7.2], "bonds_at_the_saddle": "Al–H 2.76 Å", "log10_prefactor": 12.3}, {"step": "AlH(CH3)2* → AlH(CH3)* + CH3*", "times": "3", "rev-vdW-DF2": [-0.46, 0.18, 10.0, 10.4, 10.6], "r²SCAN+rVV10": [-0.53, 0.09, 11.1, 11.2, 11.3], "optB88-vdW": [-0.41, 0.27, 9.1, 9.6, 10.0], "RPBE": [-0.5, 0.31, 8.7, 9.2, 9.6], "bonds_at_the_saddle": "Al–C 2.40 Å", "log10_prefactor": 12.0}, {"step": "AlH(CH3)* → AlH* + CH3*", "times": "3", "rev-vdW-DF2": [-0.13, 0.57, 6.3, 7.3, 8.0], "r²SCAN+rVV10": [-0.16, 0.56, 6.4, 7.4, 8.1], "optB88-vdW": [-0.17, 0.57, 6.3, 7.3, 8.0], "RPBE": [-0.02, 0.74, 4.5, 5.8, 6.7], "bonds_at_the_saddle": "Al–C 2.46 Å", "log10_prefactor": 12.3}, {"step": "Al(CH3)2* + CH3* → Al(CH3)3*", "times": "3/2", "rev-vdW-DF2": [0.58, 0.58, 6.3, 7.4, 8.2], "r²SCAN+rVV10": [0.64, 0.66, 5.4, 6.6, 7.5], "optB88-vdW": [0.58, 0.58, 6.4, 7.5, 8.2], "RPBE": [0.65, 0.65, 5.6, 6.8, 7.6], "bonds_at_the_saddle": "Al–C 2.43 Å", "log10_prefactor": 12.5}, {"step": "Al(CH3)3* → Al(CH3)3(g)", "times": "3/2", "rev-vdW-DF2": [1.17, 1.17, 5.8, 7.8, 9.2], "r²SCAN+rVV10": [1.32, 1.32, 4.2, 6.5, 8.1], "optB88-vdW": [1.18, 1.18, 5.7, 7.8, 9.2], "RPBE": [0.38, 0.38, 13.0, 13.1, 13.1], "log10_prefactor": 18.1}, {"step": "AlH* → Al* + H*", "times": "3", "rev-vdW-DF2": [-0.22, 0.48, 8.2, 9.0, 9.6], "r²SCAN+rVV10": [-0.19, 0.62, 6.6, 7.8, 8.5], "optB88-vdW": [-0.22, 0.5, 7.9, 8.8, 9.5], "RPBE": [-0.22, 0.53, 7.6, 8.6, 9.2], "bonds_at_the_saddle": "Al–H 2.78 Å", "log10_prefactor": 13.2}, {"step": "CH3* + H* → CH4*", "times": "9/2", "rev-vdW-DF2": [0.47, 1.55, -3.9, -1.0, 1.0], "r²SCAN+rVV10": [0.53, 1.68, -5.2, -2.1, 0.0], "optB88-vdW": [0.53, 1.66, -5.0, -2.0, 0.2], "RPBE": [0.3, 1.55, -3.9, -1.0, 1.0], "bonds_at_the_saddle": "C–H 1.45 Å", "log10_prefactor": 12.6}, {"step": "CH4* → CH4(g)", "times": "9/2", "rev-vdW-DF2": [0.13, 0.13, 11.2, 11.2, 11.2], "r²SCAN+rVV10": [0.14, 0.14, 11.1, 11.2, 11.2], "optB88-vdW": [0.16, 0.16, 10.8, 11.0, 11.0], "RPBE": [-0.05, 0.0, 13.0, 12.8, 12.6], "log10_prefactor": 12.4}]}]}, "competing_reactions": {"fastest_steps_of_each_reactant_and_ligand": {"Ni(PF3)4*": [{"step": "Ni(PF3)4* → Ni(PF3)4(g)", "rev-vdW-DF2": [0.5, 0.5, 12.2, 12.9, 13.1], "r²SCAN+rVV10": [0.57, 0.57, 11.5, 12.3, 12.9], "optB88-vdW": [0.68, 0.68, 10.3, 11.4, 12.1], "RPBE": [-0.2, 0.0, 13.0, 13.1, 13.1], "log10_prefactor": 17.3}, {"step": "Ni(PF3)4* → Ni(PF3)3* + PF3*", "values": "as above"}], "AlH(CH3)2*": [{"step": "AlH(CH3)2* → AlH(CH3)* + CH3*", "values": "as above"}, {"step": "AlH(CH3)2* → Al(CH3)2* + H*", "values": "as above"}, {"step": "AlH(CH3)2* → AlH(CH3)2(g)", "rev-vdW-DF2": [1.83, 1.83, -1.6, 1.6, 3.8], "r²SCAN+rVV10": [1.94, 1.94, -2.9, 0.6, 3.0], "optB88-vdW": [1.9, 1.9, -2.4, 1.0, 3.3], "RPBE": [1.33, 1.33, 3.7, 5.9, 7.5], "log10_prefactor": 17.6}], "PF3*": [{"step": "PF3* → PF2* + F*", "note": "Its lowest proposed path had no saddle. Any further barrier is the height of a pose on that path over the lowest one. In DFT further bonds parted beyond its top.", "rev-vdW-DF2": [0.0, 13.0, 13.1, 13.1], "r²SCAN+rVV10": [-0.87, 0.0, 13.0, 13.1, 13.1], "optB88-vdW": [-0.78, 0.0, 13.0, 13.1, 13.1], "RPBE": [-0.94, 0.0, 13.0, 13.1, 13.1], "log10_prefactor": 13.1}, {"step": "PF3* → PF3(g)", "values": "as above"}], "CH3*": [{"step": "CH3* → CH2* + H*", "rev-vdW-DF2": [-0.02, 1.44, -1.7, 0.7, 2.4], "r²SCAN+rVV10": [0.0, 1.56, -2.9, -0.3, 1.5], "optB88-vdW": [-0.07, 1.49, -2.2, 0.3, 2.1], "RPBE": [0.02, 1.5, -2.4, 0.2, 1.9], "bonds_at_the_saddle": "C–H 1.63 Å", "log10_prefactor": 13.4}, {"step": "CH3* → CH3(g)", "rev-vdW-DF2": [2.63, 2.63, -11.2, -6.5, -3.3], "r²SCAN+rVV10": [2.53, 2.53, -10.2, -5.7, -2.6], "optB88-vdW": [2.64, 2.64, -11.3, -6.7, -3.4], "RPBE": [2.27, 2.27, -7.3, -3.3, -0.6], "log10_prefactor": 16.6}]}, "the_precursor_alone": {"about": "One dose and purge of the precursor on the clean face at 400 °C, in rev-vdW-DF2's simulation.", "gases_given_off_less_taken_up_per_nm2": {"Ni(PF3)4(g)": -0.068, "AlF(g)": 0.053}, "left_on_each_nm2": {"F*": 0.76, "Al*": 0.39, "P*": 0.27}, "one_of_its_routes": "4 Ni2Al3(s) + Ni(PF3)4(g) → 3 Ni3Al4(s) + 12 F* + 4 P*", "steps": [{"step": "Ni(PF3)4(g) → Ni(PF3)4*", "values": "as above"}, {"step": "Ni(PF3)4* → Ni(PF3)3* + PF3*", "values": "as above"}, {"step": "Ni(PF3)3* → Ni(PF3)2* + PF3*", "values": "as above"}, {"step": "Ni(PF3)2* → Ni(PF3)* + PF3*", "values": "as above"}, {"step": "Ni(PF3)* → Ni* + PF3*", "values": "as above"}, {"step": "PF3* → PF2* + F*", "times": "4", "values": "as above"}, {"step": "PF2* → PF* + F*", "times": "4", "note": "Its lowest proposed path had no saddle. Any further barrier is the height of a pose on that path over the lowest one. In DFT further bonds parted beyond its top.", "rev-vdW-DF2": [-2.06, 0.0, 13.0, 13.1, 13.1], "r²SCAN+rVV10": [-2.21, 0.0, 13.0, 13.1, 13.1], "optB88-vdW": [-2.06, 0.0, 13.0, 13.1, 13.1], "RPBE": [-2.09, 0.0, 13.0, 13.1, 13.1], "log10_prefactor": 13.1}, {"step": "PF* → F* + P*", "times": "4", "rev-vdW-DF2": [-2.32, 0.39, 8.6, 9.3, 9.8], "r²SCAN+rVV10": [-2.53, 0.47, 7.8, 8.7, 9.3], "optB88-vdW": [-2.42, 0.35, 9.0, 9.7, 10.1], "RPBE": [-2.19, 0.46, 7.9, 8.7, 9.3], "bonds_at_the_saddle": "F–P 1.80 Å", "log10_prefactor": 12.8}, {"step": "Ni* → Ni(s)", "values": "as above"}, {"step": "3 Ni2Al3(s) → 2 Ni3Al4(s) + Al*", "times": "3/2", "reaction_energy_eV": {"rev-vdW-DF2": 0.41, "r²SCAN+rVV10": 0.43, "optB88-vdW": 0.48, "RPBE": 0.31}}, {"step": "2/3 Ni(s) + Al* → 1/3 Ni2Al3(s)", "times": "3/2", "values": "as above"}]}, "by_thermodynamics": {"about": "Each reactant's most favourable overall reaction by itself or with the film, whatever its rate, among the calculated solids and this network's gases, by rev-vdW-DF2's free energy at 300 °C.", "Ni(PF3)4": {"reaction": "9 Ni2Al3(s) + Ni(PF3)4(g) → 4 AlF3(s) + 19 NiAl(s) + 4 AlP(s)", "electronic energy, and free energy at 200, 300 and 400 °C with each gas at 1 bar, in eV": {"rev-vdW-DF2": [-21.88, -20.61, -20.35, -20.09], "r²SCAN+rVV10": [-24.06, -22.79, -22.53, -22.26], "optB88-vdW": [-23.24, -21.97, -21.71, -21.44], "RPBE": [-17.87, -16.6, -16.34, -16.07]}, "agreement": "The functionals agree on the sign at 300 °C, where they differ by up to 6.19 eV, or 31% of its mean size."}, "AlH(CH3)2": {"reaction": "AlH(CH3)2(g) → 1/4 Al4C3(s) + H2(g) + 5/4 CH4(g)", "electronic energy, and free energy at 200, 300 and 400 °C with each gas at 1 bar, in eV": {"rev-vdW-DF2": [-1.36, -1.75, -1.82, -1.89], "r²SCAN+rVV10": [-1.48, -1.88, -1.94, -2.01], "optB88-vdW": [-1.33, -1.72, -1.79, -1.85], "RPBE": [-0.99, -1.39, -1.45, -1.52]}, "agreement": "The functionals agree on the sign at 300 °C, where they differ by up to 0.49 eV, or 28% of its mean size."}}, "decomposition_in_the_gas": {"method": "Single points in Gaussian bases in our DFT code, on PBE0-D3(BJ) structures, for the single steps that a search with the learned potential OrbMol-v2 found likeliest. Saddles have transition-state theory's rates, and bonds that break without one a ceiling, from rejoining at every collision. The rates are for 10 Pa of the vapour in 100 Pa of N2, and are forward ones alone, so less is lost where the products rejoin. Surfaces, chains and routes of several steps aren't counted, and can be far faster. Against 5 measured rates of silanes' and aluminium alkyls' eliminations at high pressure, the rates were off by a mean factor of 18.1 in ωB97M-V, 19.8 in PBE0-D3(BJ) and 86.0 in r²SCAN-D4. As free-energy barriers, in ωB97M-V, 8 differences between them of over 0.2 eV (0.68 on average) were 29% off, and 100% had the right sign. So ωB97M-V missed our pass mark (tenfold, with differences under 50% off and 85% right in sign). No transition metal's rate was checked, nor the slowing at low pressure. These rates aren't in the simulation.", "Ni(PF3)4": {"fastest_at_400_°C": "Ni(PF3)4 → Ni(PF3)3 + PF3", "log10 of a ceiling on the calculated channels' forward rate per second at 200, 300 and 400 °C": {"ωB97M-V": [4.4, 6.3, 6.7], "PBE0-D3(BJ)": [3.4, 6.0, 6.6], "r²SCAN-D4": [0.8, 4.1, 6.1], "ωB97M(2)": [-0.8, 2.8, 5.3], "CCSD(T)": [2.4, 5.4, 6.5]}}, "AlH(CH3)2": {"fastest_at_400_°C": "AlH(CH3)2 → AlH(CH3) + CH3", "log10 of a ceiling on the calculated channels' forward rate per second at 200, 300 and 400 °C": {"ωB97M-V": [-20.9, -14.0, -9.5], "PBE0-D3(BJ)": [-19.9, -12.5, -7.8], "r²SCAN-D4": [-18.8, -11.5, -6.9], "ωB97M(2)": [-21.1, -13.9, -9.3], "CCSD(T)": [-20.2, -13.2, -8.7]}, "notes_on_the_results": {"doubts": ["The splitting of Al2H2(CH3)4 or Al3H3(CH3)6 isn't counted as decomposition. In ωB97M-V, under 0.1% of the formula units in 10 Pa are single AlH(CH3)2 at 100 °C, and 99.9% at 400 °C. The total lacks their reactions with each other, and the oligomers' own channels."]}}}}, "simulated_growth": {"about": "Simulated every 25 °C. Growth is the metal's atoms a nm² in the last cycle, and counts from 0.15. It's unlimited, as in chemical vapour deposition, if it's over 30 or if a dose of the precursor by itself still deposits over a quarter as much after 200 to 1,900 s of it, on the shared steps, which lack any traps or routes that this cycle's add. That deposit may then still be changing, by tenfold or more. What one reactant deposits otherwise is named at about that share, and etching is a net loss of the metal. Such rates assume an endless supply of gas. Self-limited growth needn't be saturated, since the cycle may clear the residues that stop a reactant by itself. A window is where growth is self-limited, the metal's share of the deposit is within 9 at.% of the film's, the precursor doesn't go on depositing with its residues, and no foreign solid is named. One is named only if it's favoured at the end of every dose (in unlimited growth, of the precursor's), among the elements and the incomplete set of compounds, nearly all binary, that were calculated. The face also has to hold over one atom a nm² of each of its foreign elements, even if only in whole ligands, so a solid may be favoured within a window too. Of several, the one that gains most for each of its atoms is named, though another may be more stable. All four functionals put every checked deposition from a halide, a carbonyl or RuO4 too far uphill, by about half of its enthalpy's mean size, so a lack of growth, or etching, may be false even where they agree.", "doubt": "In rev-vdW-DF2, optB88-vdW and RPBE the equations couldn't be integrated at some temperatures up to 400 °C, which count as giving no growth.", "rev-vdW-DF2": {"outcomes": {"50 to 75 °C": "the cycles deposit an excess of the co-reactant's metal; the co-reactant by itself, from the clean face, goes on depositing its own metal", "100 to 125 °C": "the cycles deposit an excess of the co-reactant's metal, with solid Al4C3 favoured; the co-reactant by itself, from the clean face, goes on depositing its own metal", "150 to 175 °C": "the cycles deposit an excess of the co-reactant's metal, with solid C favoured; the co-reactant by itself, from the clean face, goes on depositing its own metal", "200 °C": "the equations couldn't be integrated", "225 to 650 °C": "the cycles deposit an excess of the co-reactant's metal, with solid C favoured; the co-reactant by itself, from the clean face, goes on depositing its own metal"}, "°C": [100, 150, 250, 300, 350, 400], "Ni in a cycle": [0, 0, 0, 0, 0, 0], "Al in a cycle": [820, 7100, 220000, 950000, 1800000, 2000000], "Ni from the precursor alone": [0, 0, 0, 0, 0, 0], "atoms from AlH(CH3)2 alone, in one dose after a long exposure of the clean face": [820, 5300, 250000, 980000, 1800000, 2100000], "still_changing_in_the_last_cycle": "225 to 250 °C"}, "r²SCAN+rVV10": {"outcomes": {"50 °C": "no growth of Ni2Al3", "75 to 125 °C": "the cycles deposit an excess of the co-reactant's metal; the co-reactant by itself, from the clean face, goes on depositing its own metal", "150 to 175 °C": "the cycles deposit an excess of the co-reactant's metal, with solid Al4C3 favoured; the co-reactant by itself, from the clean face, goes on depositing its own metal", "200 to 650 °C": "the cycles deposit an excess of the co-reactant's metal, with solid C favoured; the co-reactant by itself, from the clean face, goes on depositing its own metal"}, "°C": [100, 150, 200, 250, 300, 350, 400], "Ni in a cycle": [0, 0, 0, 0, 0, 0, 0], "Al in a cycle": [12, 370, 3100, 29000, 170000, 740000, 1900000], "Ni from the precursor alone": [0, 0, 0, 0, 0, 0, 0], "atoms from AlH(CH3)2 alone, in one dose after a long exposure of the clean face": [11, 370, 2800, 25000, 170000, 740000, 1900000], "still_changing_in_the_last_cycle": "50, 175 and 225 to 275 °C", "at_50_°C_where_the_cycles_give_no_growth": {"left_on_each_nm2": {"AlH2(CH3)*": 8.2, "CH3*": 6.2, "Al*": 5.7, "H*": 3.2}}}, "optB88-vdW": {"outcomes": {"50 to 100 °C": "the cycles deposit an excess of the co-reactant's metal; the co-reactant by itself, from the clean face, goes on depositing its own metal", "125 to 150 °C": "the cycles deposit an excess of the co-reactant's metal, with solid Al4C3 favoured; the co-reactant by itself, from the clean face, goes on depositing its own metal", "175 to 250 °C": "the cycles deposit an excess of the co-reactant's metal, with solid C favoured; the co-reactant by itself, from the clean face, goes on depositing its own metal", "275 °C": "the equations couldn't be integrated", "300 to 650 °C": "the cycles deposit an excess of the co-reactant's metal, with solid C favoured; the co-reactant by itself, from the clean face, goes on depositing its own metal"}, "°C": [100, 150, 200, 250, 300, 350, 400], "Ni in a cycle": [0, 0, 0, 0, 0, 0, 0], "Al in a cycle": [130, 2000, 9500, 8300, 12000, 29000, 69000], "Ni from the precursor alone": [0, 0, 0, 0, 0, 0, -0.016], "atoms from AlH(CH3)2 alone, in one dose after a long exposure of the clean face": [130, 1300, 2300, 1700, 22000, 58000, 120000], "still_changing_in_the_last_cycle": "150, 200 to 250 and 525 to 625 °C"}, "RPBE": {"outcomes": {"50 to 75 °C": "the equations couldn't be integrated", "100 °C": "the cycles deposit an excess of the co-reactant's metal; the co-reactant by itself, from the clean face, goes on depositing its own metal", "125 °C": "the equations couldn't be integrated", "150 °C": "the cycles deposit an excess of the co-reactant's metal; the co-reactant by itself, from the clean face, goes on depositing its own metal", "175 °C": "the equations couldn't be integrated", "200 to 225 °C": "the cycles deposit an excess of the co-reactant's metal, with solid Al4C3 favoured; the co-reactant by itself, from the clean face, goes on depositing its own metal", "250 to 650 °C": "the cycles deposit an excess of the co-reactant's metal, with solid C favoured; the co-reactant by itself, from the clean face, goes on depositing its own metal"}, "°C": [100, 150, 200, 250, 300, 350, 400], "Ni in a cycle": [0, 0, 0, 0, 0, 0, 0], "Al in a cycle": [1300, 11000, 40000, 19000, 5800, 5000, 8500], "Ni from the precursor alone": [0, 0, 0, 0, 0, 0, 0], "atoms from AlH(CH3)2 alone, in one dose after a long exposure of the clean face": [1300, 11000, 2800, 5100, 3200, 4800, 8400], "still_changing_in_the_last_cycle": "200 to 350 °C"}, "rev-vdW-DF2, if every adsorbate crowds every other": {"50 to 75 °C": "no growth of Ni2Al3", "100 °C": "no growth of Ni2Al3; the co-reactant by itself, from the clean face, goes on depositing its own metal", "125 to 150 °C": "the cycles deposit an excess of the co-reactant's metal; the co-reactant by itself, from the clean face, goes on depositing its own metal", "175 to 250 °C": "the cycles deposit an excess of the co-reactant's metal, with solid Al4C3 favoured; the co-reactant by itself, from the clean face, goes on depositing its own metal", "275 to 300 °C": "the cycles deposit an excess of the co-reactant's metal, with solid C favoured; the co-reactant by itself, from the clean face, goes on depositing its own metal", "325 to 350 °C": "the cycles deposit an excess of the co-reactant's metal, with solid Al4C3 favoured; the co-reactant by itself, from the clean face, goes on depositing its own metal", "375 to 650 °C": "the cycles deposit an excess of the co-reactant's metal, with solid C favoured; the co-reactant by itself, from the clean face, goes on depositing its own metal"}}, "one_simulated_cycle": {"about": "Cycle 100 of rev-vdW-DF2's simulation at 400 °C, on each nm². Only the largest amounts are given.", "doses": [{"dose": "Ni(PF3)4", "gases_given_off_less_taken_up": {"H2(g)": 0.12, "Al(CH3)3(g)": 0.12, "CH3(g)": 0.018}, "left_after_its_purge": {"Al*": 12, "C*": 3.0, "CH*": 2.6, "Al(CH3)*": 0.82, "P*": 0.28}, "change_in_solids": {"Al(s)": 0.36}}, {"dose": "AlH(CH3)2", "gases_given_off_less_taken_up": {"AlH(CH3)2(g)": -5800000, "Al(CH3)3(g)": 4000000, "H2(g)": 3000000, "[AlH(CH3)2]2(g)": -86000, "AlH2(CH3)(g)": 370, "CH3(g)": 150, "CH4(g)": 97}, "left_after_its_purge": {"Al*": 12, "C*": 3.0, "CH*": 2.6, "Al(CH3)*": 1.2, "P*": 0.28}, "change_in_solids": {"Al(s)": 2000000}}]}, "simulated_window_up_to_400_°C": {"rev-vdW-DF2": "none", "r²SCAN+rVV10": "none", "optB88-vdW": "none", "RPBE": "none", "agreement": "No functional has one.", "rev-vdW-DF2, if every adsorbate crowds every other": "none"}}